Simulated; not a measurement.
{"formula": "LiPaN2", "space_group": "I4_1/amd", "property": "refractive index and optical absorption", "method": {"name": "r²SCAN with spin–orbit coupling, by independent particles, with the shift that would give HSE06's gap without the coupling, and without excitons, local fields or phonons", "program": "dft", "known_error": "In our tests it missed 15 measured gaps of compounds of Tl, Pb or Bi by 0.4 eV on average, mostly too low, and eight refractive indices were 4% too high."}, "notes": ["Each transition is smeared by 0.1 eV, which limits how well an onset is placed.", "r²SCAN misplaces the f levels of Pa, so the transitions from or to them are unreliable.", "The remaining notes are on the crystal's structure and ground state.", "Few compounds of Pa have been made, so a missing competing phase is likelier than usual.", "The gap in r²SCAN is typically 20 to 30% too narrow, by our tests.", "With spin–orbit coupling a gap in r²SCAN is usually too narrow, so it needn't be nearer the real one than the gap without."], "values": {"refractive_index_at_long_wavelengths": 2.58, "electronic_permittivity": 6.68, "refractive_index_at_589_nm": 2.76, "refractive_index_at_589_nm_by_polarisation": {"across c": 2.73, "along c": 2.82}, "birefringence_at_long_wavelengths": 0.045, "birefringence_at_589_nm": 0.092, "abbe_number": null, "onset_of_direct_absorption_at_1_per_μm_eV": 2.61, "onset_above_band_gap_eV": 0.19, "onset_of_direct_absorption_at_10_per_μm_eV": 3.32, "direct_absorption_at_589_nm_per_μm": 0, "efficiency_of_an_ideal_solar_cell_0.5_μm_thick_by_direct_absorption_percent": 10.0}, "structure": {"origin_choice": 2, "cell": {"a": 4.413, "c": 11.441}, "sites": [["Li", "4a", 0, 0.75, 0.125], ["Pa", "4b", 0, 0.25, 0.375], ["N", "8e", 0, 0.25, 0.1682]], "relaxed_in": "r²SCAN", "starting_structure": "a calculated one from the Alexandria database"}, "ground_state": {"method": "r²SCAN", "program": "dft", "energy_above_hull_meV_per_atom": 0, "magnetic_order": "none"}, "notes_on_the_results": {"notes": ["Every transition is moved up by 0.90 eV, which without the coupling would make the least direct gap 2.93 eV, as in HSE06. The coupling narrows r²SCAN's least direct gap by 0.51 eV, to 1.52 eV, which the shift makes 2.42 eV. The band gap is taken as 2.42 eV too, since the change in r²SCAN's would leave the one in HSE06 at 2.48 eV, above that direct gap.", "Some polarisation reaches 1 per μm at 2.55 eV, and at 2.78 eV all of them do, a spread of 0.23 eV. By axis, it is first reached at 2.78 eV across c and 2.55 eV along c.", "Up to 9 eV, the mean ε₂, smoothed by 0.1 eV, has a peak of 9.1 at 5.4 eV.", "The mean index rises by 0.1818 from 656 to 486 nm, for an Abbe number of 9.7, which doesn't count, since the crystal absorbs at or near those wavelengths.", "Sunlight (AM1.5G) offers 7.2 mA/cm² above the band gap of 2.42 eV, of which a film 500 nm thick on a mirror, with no reflection at its front, absorbs 5.1. With only the radiative loss of a perfect absorber with that gap, a film's efficiency would be 10.0%.", "Without the coupling, by the same functional and shift, absorption would reach 1 per μm at 3.00 eV, which is 0.07 eV above its band gap of 2.93 eV; the spread between polarisations would be 0.10 eV; the index at 589 nm would be 2.76; the Abbe number would be 11.6; a film's efficiency would be 4.7%."]}, "run_times": {"this_property": ["HSE06 single point with band energies (8 atoms, 75 k-points, bands at 3 k-points): 25 s on 16 vCPUs (AMD EPYC).", "r²SCAN+SOC single point with band energies (8 atoms, 75 k-points, with a search for the band edges over many further k-points): 8 s on 16 vCPUs (AMD EPYC).", "r²SCAN+SOC single point with independent-particle optics (8 atoms, 147 k-points, 31,752-point k-mesh for the optics, 98 empty bands): 19 min on 32 vCPUs (Intel Xeon).", "r²SCAN single point with independent-particle optics (8 atoms, 147 k-points, 31,752-point k-mesh for the optics, 75 bands): 90 s on 16 vCPUs (AMD EPYC).", "r²SCAN single point with independent-particle optics (8 atoms, 147 k-points, 75 bands, k·p interpolation between the k-points): 28 s on 4 vCPUs (AMD EPYC).", "Together these used 11 vCPU-hours."]}}